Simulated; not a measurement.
{"film": "W", "face": "W(110)", "precursor": "WOF4", "co_reactants": ["B2H6"], "about": "A calculated cycle of thermal atomic layer deposition (ALD), in growth on one face of the film itself, so it says nothing of nucleation on another material. Its values are calculated, and use a measurement only where they say so. The precursor and the process may never have been tried, and volatility wasn't calculated. * marks an adsorbed species, (g) a gas and (s) a solid. Formulas show which atoms are joined, and no multiple bonds.", "caveat": "In rev-vdW-DF2's tests of this slab with Cl, CO and an adatom, a finer k-mesh than the energies' moved an energy of adsorption by up to 0.04 eV (2.1%), a wider cell (where the site was the same) by 0.010 eV (0.5%), and more held layers by 0.02 eV (0.8%), where the percentages are of those energies' mean size.", "series": ["Thermal ALD on W(110) with B2H6, in which the metal's precursor changes", "Thermal ALD on W(110) from WOF4, in which the co-reactant changes", "Thermal ALD from WOF4 and B2H6, in which the film or its face changes"], "conditions": "WOF4 at 10 Pa for 2 s, then B2H6 at 100 Pa for 10 s, each followed by 5 s in vacuum. Single BH3 units are in equilibrium with larger molecules, which are taken to land as such units with no barrier.", "method": {"slab": "The slab was cut from the crystal at rev-vdW-DF2's lattice (a = 3.172 Å), and is 6.7 Å thick, with its lowest 50% of atoms held.", "dft": "Plane-wave PAW DFT in our DFT code. Each adsorbed fragment and each step was calculated alone on a slab about 11 to 14 Å wide. Learned potentials proposed poses and paths, and rev-vdW-DF2 gave the structures and the adsorbates' harmonic vibrations. r²SCAN+rVV10, optB88-vdW and RPBE are single points on those. optB88-vdW is close kin to rev-vdW-DF2, so their agreement shows little. RPBE has no dispersion, and can leave a molecule unbound on those structures, which acts as a false barrier to its landing, so its kinetics means little for bulky precursors.", "network": "The steps were listed by rule: the loss of each ligand, the scissions of small fragments, chosen transfers of H and of ligands, and the ways to volatile products. A step outside that list may be faster. A metal complex or silane that any of our cycles doses is taken only in the pose in which it lands, even where a step makes it on the face. Some have a form that is lower by 0.2 to about 2 eV, so such a step can be far too slow.", "rates": "Harmonic transition-state theory, on the adsorbates' own modes less a saddle's lowest, with those under 50 cm⁻¹ raised to that, and ideal gases with their full entropy. There's no tunnelling, and equivalent paths count once. Diffusion and a molecule's landing in its adsorbed state are assumed to have no barrier. An atom joins or leaves a solid, with no barrier, as a bare adatom. On a flat face a lone one usually lies well above the solid, so the last ligand may leave more easily at a real step or island. A metal atom can also do so with one of the face's O, as at a kink, and in a further run with one halogen. Either can give etching, which may or may not be real. Where DFT's layers of a compound film's own elements, or of Al or Zn, gather into islands, atoms also pass straight between those and the solids, which can speed etching as well as growth, though a step's values are a lone adatom's. Other atoms first have to leave theirs.", "simulation": "Our own mean-field rate equations, with 15 sites a nm² and nothing fitted to measurements, ran from the clean face for up to 100 cycles. Residues can go on building up for thousands, so even a growth that isn't marked as still changing may later fall, or stop. By-products never return, one with a metal, Si or B but no C or H leaves no faster than its vapour pressure in that functional allows (where it isn't also a reactant, and the calculated solids and 100 Pa of O2 can make it up; RPBE's is often many powers of ten above the others', and can give false etching), and the face keeps its structure. In a cycle, residues stay on top and block the face, and a solid that their chemical potentials favour is only noted. The precursor was also run by itself, on the steps that all its cycles on this face share, and once more with its metal's carbides, nitrides, oxides and phosphides free to grow and one atomic layer of the film within reach. Any carbon of its own can also become graphite, with no barrier, in a third such run, and in no other. In those three its own O, and its N except on a nitride, are crowded as its other fragments are. No other solid has a surface of its own, so the model can miss the growth of an oxide that ends a real window. The cycles ended sooner only where they repeated exactly, or were very slow to integrate. Any others are marked as still changing if their deposit varied by over 5% plus 0.005 atoms a nm² in the last 30, unless they swing. A swing's mean can depend on the time steps. Si or B that nothing takes up stays adsorbed, so its dose limits itself by assumption. Bare foreign adatoms that are under 1e-20 a site name no solid, unless the face also holds islands of them, or bare carbon chains.", "crowding": "A fragment's binding weakens as in DFT's layers of it, or of one with the same two or more atoms other than H, and steeply beyond the densest, which a small cell can make too sharp for a large ligand. Any other, and NH3, is raised by the layer's spreading pressure times its van der Waals footprint, and if it's volatile by at most its binding. Any attraction in DFT's layers is left out, unless single atoms gather into islands. A gas with a calculated vapour pressure counts as volatile above 1e-4 Pa, a sharp switch that can itself start or stop the growth. Only this cycle's own layers lend their curves, so another cycle on this face may crowd the same fragment differently. A molecule that may lie on top of the layer takes almost no room, so one that evaporates slowly can pile up past a layer. A metal complex's saddle is raised as its reactants are, and any other by the mean of its two sides. There are no hydrogen bonds between unlike species, so NH3 and H2O are hindered too much. In 5678 of our rev-vdW-DF2 calculations of a fragment or a saddle in a layer of another, made after this rule was chosen, the mean rise was 0.52 eV, and 0.80 eV by this rule, whose mean error was 0.50 eV (77% of the rises' mean size). 40% of those layers were of O, CO, Cl or F, and 75% on pure metals. A full layer can jam, since a step's products need their whole size in it, which can give a false lack of growth. Growth can be very sensitive to those sizes: making one residue 7% smaller cut one cycle's a hundredfold, and giving fragments that differ only in H their own sizes, in place of one, moved some onsets by over 200 K, in several functionals alike. The model also assumes that H crowds only H, that bare metal atoms crowd only each other, that a co-reactant's own O, N, halogen, Si, B, Al or Zn species crowd only each other (but for O beside a halide or oxide precursor), and that all the rest crowd each other. In DFT's layers those groups do crowd each other. The assumption stands in for a real layer's defects and for reactions on top of it, so the groups' amounts can add up to more than a real face holds. One further run has a single group. B with one or two H or halogens and no layer of its own is assumed to be crowded as B is, since by its footprint a full layer of B could never leave."}, "checks_against_measurements": ["This model missed our pass mark against published processes (70% of each outcome right, and temperatures within 50 K, better than guessing their median and 75% in order). So did an earlier version, whose cases guided its changes. It ran at its own doses, on flat faces, and is fitted to no case, but wasn't built blind to any. Growth counted, self-limited or not, at any temperature that the paper tried, unless one foreign solid stayed favoured. The figures are rev-vdW-DF2's. Its new cases are too few for a pass. Of 6 processes that grew the metal, it grew it in 3, but all of those are just old cases with one more dose. In 6 that grew an oxide or a nitride, it grew no metal, but nothing else either. For 7 precursors, its temperatures of decomposition were a mean 219 K from the published ones (42% of the absolute temperature; +162 K with its sign), or 120 K (23%; +40 K) if their carbon can become graphite, against 85 K for guessing their median. Many of the published ones are only upper bounds, and one is disputed. On the old cases, which are no test of the changes, it grew the metal in 19 of the 24 that did (RPBE in 4, and rev-vdW-DF2 in 2 if every adsorbate crowds every other), and wrongly in 3 of the 11 that didn't. It was off by 78 K (16%; +58 K) in 18 lowest reported temperatures of growth, against 47 K for guessing, and by 267 K (50%; +255 K) in 8 of decomposition, or 126 K (24%; +37 K) with graphite, against 86 K. Temperatures outside 50 to 650 °C count as those ends, and without graphite 9 of the 15 precursors didn't decompose below 650 °C. Most of the processes that grew the metal burn the ligands of Ru, Rh or Ir, and none confirms the model's growth from a chloride, or of a silicide or an aluminide.", "The model also missed our pass mark on published processes for Co, Cu, Ni, Pt, W and four nitrides, with no silicide or aluminide among them. They were listed beforehand, but the model was then changed after runs on closely related cycles, and a few weren't calculated. In rev-vdW-DF2 it grew the metal in 13 of 15 that did (7 if every adsorbate crowds every other, and 4 in RPBE), though two of those were only a Cu precursor's own decomposition. The count stayed at 13 until more of nitrogen's steps were added, which made it 14, but that came after these results had been seen, so the gain is no test. It grew the metal in just 2 of 12 more that had been set aside as poorer tests. It grew a conducting nitride in 2 of 10 that did, and only from 450 °C. Of 28 that gave an oxide, another nitride or nothing, it wrongly grew the conductor in 11 (4 with that crowding), and nothing in 14. With O₂ or O₃ as the only co-reactant, all 12 processes of Co, Cu, Ni and W really gave oxides, but it gave the metal in 7. It was off by a mean 122 K (23% of the absolute temperature; +89 K with its sign) in 11 lowest reported temperatures of growth, most of all on the nitrides, against 79 K for guessing their median. In 11 temperatures of decomposition, many only bounds and none on Cu or Ni, it was off by 264 K (51%; +264 K), or 135 K (26%; +84 K) with graphite, against 66 K. Those figures count as 650 °C the 2 that didn't grow below that, and the 7 that didn't decompose (1 with graphite).", "Against the tabulated enthalpies of 26 whole reactions of 12 precursors (halides, carbonyls and RuO₄), for each molecule of precursor, the mean absolute error was 1.57 eV (47% of the mean size) in rev-vdW-DF2, 1.59 (47%) in r²SCAN+rVV10, 1.94 (57%) in optB88-vdW and 1.76 (52%) in RPBE. Every one was too far uphill in every method, so the methods' spread doesn't show this error. VASP repeated three of them in all but RPBE, and was a further 0.05 to 0.36 eV uphill (2% to 13% of the error). In rev-vdW-DF2, 93 differences between them of over 0.3 eV (5.1 on average) were 15% off, and 95% had the right sign. So rev-vdW-DF2 missed our pass mark (0.5 eV and 15%). For 3 that burn two precursors' ligands, the mean absolute error was 5.53 eV (8.9% of the mean size) in rev-vdW-DF2, 4.46 (7.1%) in r²SCAN+rVV10, 5.67 (9.1%) in optB88-vdW and 4.88 (7.8%) in RPBE. So rev-vdW-DF2 missed our pass mark (the same).", "Against 15 barriers of small molecules on Ru, Rh, Ir and NiAl, derived from measurements (three are those of functionals that match molecular beams, one of them RPBE), the mean absolute error was 0.41 eV (46% of the mean size) in rev-vdW-DF2, 0.50 (55%) in r²SCAN+rVV10, 0.35 (39%) in optB88-vdW and 0.16 (18%) in RPBE. On average rev-vdW-DF2 put the 7 from the gas 0.56 eV (77%) too low, the 5 splittings on the surface 0.29 eV (31%) too low and the 3 recombinations 0.28 eV (22%) too high. In rev-vdW-DF2, 29 differences between them of over 0.2 eV (0.87 on average) were 58% off, and 86% had the right sign. So rev-vdW-DF2 missed our pass mark (0.2 eV and 25%, with differences under 50% off and 85% right in sign). RPBE met it. Trends between faces are barely tested. No measured case had a halogen, a precursor or a large ligand, or was on Mo or a silicide.", "Against 9 binding energies of H, O and small molecules on Ru, Rh and Ir, derived from measurements, the mean absolute error was 0.33 eV (29% of the mean size) in rev-vdW-DF2, 0.49 (43%) in r²SCAN+rVV10, 0.33 (29%) in optB88-vdW and 0.29 (25%) in RPBE. In rev-vdW-DF2, all of them were too strong. RPBE's error is mostly that of NH₃ and two alkanes, which it binds too weakly or not at all. In rev-vdW-DF2, 7 differences between them of over 0.2 eV (0.61 on average) were 25% off, and 100% had the right sign. So rev-vdW-DF2 missed our pass mark (0.2 eV and 25%, with differences under 50% off and 85% right in sign). Trends between faces are barely tested. No measured case had a halogen, a precursor or a large ligand, or was on Mo or a compound."], "this_network": {"fragments": 41, "steps": {"with a saddle": 57, "with an estimated top": 3, "dropped, since a fragment of theirs falls apart by itself": 1}, "layers": 6}, "how_steps_are_given": "Each functional's list is the reaction energy and the barrier (electronic, in eV), and log10 of the rate constant per second at 200, 300 and 400 °C. All are for the bare face, and count from reactants that lie apart, so crowding changes them. A rate is the constant times each reactant's coverage, and a landing's is for one site at its dose's pressure. The bonds and the prefactor are rev-vdW-DF2's, and the prefactor goes with the electronic barrier at 300 °C. The lists of fastest steps rank only scissions, chosen transfers and desorption, and not additions or most other reverse steps, which may be faster.", "cycle": {"simulation": "rev-vdW-DF2's at 350 °C", "outcome": "self-limited growth", "its last cycle's balance for each W atom, to two figures, without traces but with side reactions, which an endless supply of gas can make huge": "4 WOF4(g) + 0.96 B2H6(g) + 0.09 BH3(g) → W(s) + WF6(g) + 2 WO2F2(g) + 2 BF3(g) + 3 H2(g)", "doubt": "For its gases to leave at 350 °C, the model's crowding has to weaken their binding: WO2F2's by at least 1.4 eV. On a real face they may stay, or react in another way.", "route": "One closed route along that cycle's net flows, for one unit of W. Others run beside it, so its net reaction needn't be the balance.", "net": {"reaction": "2 WOF4(g) + B2H6(g) → W(s) + WO2F2(g) + 2 BF3(g) + 3 H2(g)", "electronic energy, and free energy at 200, 300 and 400 °C with each gas at 1 bar, in eV": {"rev-vdW-DF2": [-2.86, -4.91, -5.27, -5.63], "r²SCAN+rVV10": [-2.81, -4.85, -5.21, -5.58], "optB88-vdW": [-2.66, -4.7, -5.07, -5.43], "RPBE": [-2.52, -4.56, -4.92, -5.29]}, "agreement": "The functionals agree on the sign at 300 °C, where they differ by up to 0.35 eV, or 7% of its mean size.", "by_other_methods": {"about": "Enthalpy at 298 K, partly from measurement. The gases and the solid's free atoms are in each method, in Gaussians, with rev-vdW-DF2's vibrations. The atoms condense by their elements' measured enthalpies of sublimation (CRC Handbook, 2000), and a compound forms from its elements in rev-vdW-DF2. It has no spin–orbit coupling, whose lowering of a heavy atom would put deposition further downhill. No rate or simulation uses it. Against the tabulated enthalpies of 12 reductions of gaseous halides and oxides by H₂, the mean absolute error was 0.46 eV (20% of the mean size) in ωB97M-V, 0.55 (23%) in ωB97M(2) and 0.35 (15%) in CCSD(T). So ωB97M-V missed our pass mark (0.5 eV and 15%). On the 26 reactions by which the slabs' methods were checked, the mean absolute error was 0.72 eV (21% of the mean size) in ωB97M-V, 0.85 (25%) in ωB97M(2) and 0.32 (9.4%) in CCSD(T). On the 3 that burn ligands, the mean absolute error was 1.68 eV (2.7% of the mean size) in ωB97M-V, 1.68 (2.7%) in ωB97M(2) and 0.32 (2.1%) in CCSD(T) (on the 1 that gave a value). No scored case had Rh or Ir.", "enthalpy_at_25_°C_eV": {"CCSD(T)": -4.22, "ωB97M-V": -4.2, "ωB97M(2)": -3.66}}}, "doses": [{"dose": "WOF4", "sum": "2 WOF4(g) + 2 B* → W(s) + WO2F2(g) + 2 BF3(g)", "steps": [{"step": "WOF4(g) → WOF4*", "times": "2", "rev-vdW-DF2": [-2.87, 0.0, 3.7, 3.6, 3.6], "r²SCAN+rVV10": [-3.4, 0.0, 3.7, 3.6, 3.6], "optB88-vdW": [-2.9, 0.0, 3.7, 3.6, 3.6], "RPBE": [-1.44, 0.0, 3.7, 3.6, 3.6]}, {"step": "WOF4* → WOF3* + F*", "times": "2", "rev-vdW-DF2": [-0.76, 0.15, 11.4, 11.7, 11.9], "r²SCAN+rVV10": [-0.8, 0.19, 11.0, 11.4, 11.6], "optB88-vdW": [-0.76, 0.14, 11.5, 11.7, 11.9], "RPBE": [-0.79, 0.07, 12.3, 12.4, 12.5], "bonds_at_the_saddle": "W–F 2.90 Å", "log10_prefactor": 13.0}, {"step": "WOF3* → WOF2* + F*", "times": "2", "rev-vdW-DF2": [0.15, 0.78, 4.7, 6.2, 7.2], "r²SCAN+rVV10": [0.18, 0.82, 4.3, 5.8, 6.9], "optB88-vdW": [0.15, 0.77, 4.8, 6.2, 7.2], "RPBE": [0.14, 0.76, 5.0, 6.4, 7.4], "bonds_at_the_saddle": "W–F 2.53 Å", "log10_prefactor": 13.0}, {"step": "WOF2* → WOF* + F*", "rev-vdW-DF2": [-0.29, 0.16, 11.0, 11.3, 11.6], "r²SCAN+rVV10": [-0.29, 0.19, 10.7, 11.1, 11.3], "optB88-vdW": [-0.29, 0.16, 11.0, 11.4, 11.6], "RPBE": [-0.27, 0.1, 11.7, 11.9, 12.0], "bonds_at_the_saddle": "W–F 2.78 Å", "log10_prefactor": 12.8}, {"step": "WOF* → WF* + O*", "rev-vdW-DF2": [-0.12, 0.86, 4.2, 5.8, 6.9], "r²SCAN+rVV10": [-0.24, 0.78, 5.1, 6.5, 7.5], "optB88-vdW": [-0.08, 0.88, 4.0, 5.6, 6.8], "RPBE": [-0.06, 0.94, 3.4, 5.1, 6.3], "bonds_at_the_saddle": "W–O 3.12 Å", "log10_prefactor": 13.4}, {"step": "WOF2* + O* → WO2F2*", "rev-vdW-DF2": [0.53, 0.8, 4.1, 5.6, 6.6], "r²SCAN+rVV10": [0.55, 0.81, 4.0, 5.5, 6.5], "optB88-vdW": [0.56, 0.8, 4.1, 5.6, 6.6], "RPBE": [0.66, 0.78, 4.3, 5.8, 6.8], "bonds_at_the_saddle": "W–O 2.71 Å", "log10_prefactor": 12.6}, {"step": "WO2F2* → WO2F2(g)", "rev-vdW-DF2": [3.74, 3.74, -21.5, -14.7, -9.9], "r²SCAN+rVV10": [4.34, 4.34, -27.9, -20.0, -14.4], "optB88-vdW": [3.7, 3.7, -21.0, -14.3, -9.6], "RPBE": [2.24, 2.24, -5.5, -1.5, 1.3], "log10_prefactor": 18.2}, {"step": "WF* → W* + F*", "rev-vdW-DF2": [0.62, 0.96, 2.4, 4.1, 5.4], "r²SCAN+rVV10": [0.65, 1.06, 1.3, 3.2, 4.6], "optB88-vdW": [0.61, 0.93, 2.6, 4.4, 5.6], "RPBE": [0.86, 1.13, 0.5, 2.6, 4.1], "bonds_at_the_saddle": "W–F 3.23 Å", "log10_prefactor": 12.5}, {"step": "B* + F* → BF*", "times": "2", "rev-vdW-DF2": [-0.43, 0.93, 2.8, 4.5, 5.7], "r²SCAN+rVV10": [-0.28, 1.1, 1.0, 3.0, 4.5], "optB88-vdW": [-0.42, 0.94, 2.7, 4.5, 5.7], "RPBE": [-0.59, 0.88, 3.4, 5.0, 6.2], "bonds_at_the_saddle": "B–F 1.96 Å", "log10_prefactor": 12.7}, {"step": "BF* + F* → BF2*", "times": "2", "rev-vdW-DF2": [0.57, 0.86, 3.5, 5.1, 6.3], "r²SCAN+rVV10": [0.65, 0.92, 2.9, 4.6, 5.8], "optB88-vdW": [0.53, 0.85, 3.7, 5.2, 6.3], "RPBE": [0.53, 0.91, 3.0, 4.7, 5.9], "bonds_at_the_saddle": "B–F 1.83 Å", "log10_prefactor": 12.7}, {"step": "BF2* + F* → BF3*", "times": "2", "rev-vdW-DF2": [-0.15, 0.18, 10.2, 10.5, 10.8], "r²SCAN+rVV10": [-0.21, 0.19, 10.1, 10.4, 10.7], "optB88-vdW": [-0.12, 0.17, 10.2, 10.6, 10.8], "RPBE": [-0.09, 0.17, 10.3, 10.6, 10.8], "bonds_at_the_saddle": "F–B 2.00 Å", "log10_prefactor": 12.1}, {"step": "BF3* → BF3(g)", "times": "2", "rev-vdW-DF2": [0.64, 0.64, 9.8, 10.9, 11.6], "r²SCAN+rVV10": [0.93, 0.93, 6.7, 8.3, 9.4], "optB88-vdW": [0.63, 0.63, 9.9, 11.0, 11.7], "RPBE": [-0.07, 0.0, 13.0, 13.1, 13.1], "log10_prefactor": 16.5}, {"step": "W* → W(s)", "reaction_energy_eV": {"rev-vdW-DF2": -1.3, "r²SCAN+rVV10": -1.36, "optB88-vdW": -1.22, "RPBE": -1.2}}]}, {"dose": "B2H6", "sum": "B2H6(g) → 3 H2(g) + 2 B*", "steps": [{"step": "B2H6(g) → 2 BH3*", "rev-vdW-DF2": [-4.27, 0.0, 5.2, 5.1, 5.1], "r²SCAN+rVV10": [-4.78, 0.0, 5.2, 5.1, 5.1], "optB88-vdW": [-3.99, 0.0, 5.2, 5.1, 5.1], "RPBE": [-3.35, 0.0, 5.2, 5.1, 5.1]}, {"step": "BH3* → BH2* + H*", "times": "2", "rev-vdW-DF2": [-0.22, 0.4, 10.1, 10.7, 11.2], "r²SCAN+rVV10": [-0.39, 0.34, 10.6, 11.2, 11.6], "optB88-vdW": [-0.18, 0.41, 9.8, 10.5, 11.0], "RPBE": [-0.26, 0.33, 10.7, 11.3, 11.7], "bonds_at_the_saddle": "B–H 1.72 Å", "log10_prefactor": 14.2}, {"step": "BH2* → BH* + H*", "times": "2", "rev-vdW-DF2": [-0.02, 0.37, 9.6, 10.2, 10.7], "r²SCAN+rVV10": [-0.06, 0.37, 9.6, 10.2, 10.6], "optB88-vdW": [-0.02, 0.38, 9.5, 10.1, 10.5], "RPBE": [-0.06, 0.34, 9.9, 10.5, 10.9], "bonds_at_the_saddle": "B–H 1.79 Å", "log10_prefactor": 13.5}, {"step": "BH* → B* + H*", "times": "2", "rev-vdW-DF2": [0.01, 0.53, 7.6, 8.5, 9.1], "r²SCAN+rVV10": [-0.14, 0.42, 8.7, 9.4, 9.9], "optB88-vdW": [0.07, 0.62, 6.7, 7.7, 8.4], "RPBE": [0.05, 0.58, 7.0, 8.0, 8.7], "bonds_at_the_saddle": "B–H 1.79 Å", "log10_prefactor": 13.1}, {"step": "2 H* → H2*", "times": "3", "rev-vdW-DF2": [1.03, 1.07, 2.5, 4.6, 6.0], "r²SCAN+rVV10": [1.21, 1.23, 0.6, 3.0, 4.8], "optB88-vdW": [1.0, 1.05, 2.8, 4.7, 6.1], "RPBE": [1.01, 1.06, 2.7, 4.7, 6.1], "bonds_at_the_saddle": "H–H 1.05 Å", "log10_prefactor": 14.0}, {"step": "H2* → H2(g)", "times": "3", "rev-vdW-DF2": [0.43, 0.43, 10.3, 11.0, 11.5], "r²SCAN+rVV10": [0.58, 0.58, 8.8, 9.7, 10.4], "optB88-vdW": [0.37, 0.37, 11.0, 11.5, 11.9], "RPBE": [0.25, 0.25, 12.2, 12.6, 12.8], "log10_prefactor": 14.8}]}]}, "competing_reactions": {"fastest_steps_of_each_reactant_and_ligand": {"WOF4*": [{"step": "WOF4* → WOF3* + F*", "values": "as above"}, {"step": "WOF4* → WF4* + O*", "rev-vdW-DF2": [-0.96, 0.14, 11.0, 11.2, 11.4], "r²SCAN+rVV10": [-1.1, 0.08, 11.6, 11.7, 11.8], "optB88-vdW": [-0.94, 0.15, 10.8, 11.1, 11.3], "RPBE": [-0.91, 0.2, 10.4, 10.7, 11.0], "bonds_at_the_saddle": "W–O 2.47 Å", "log10_prefactor": 12.5}, {"step": "WOF4* + B* → WOF3* + BF*", "rev-vdW-DF2": [-1.19, 0.73, 5.7, 7.0, 8.0], "r²SCAN+rVV10": [-1.08, 0.87, 4.2, 5.8, 7.0], "optB88-vdW": [-1.19, 0.76, 5.5, 6.8, 7.8], "RPBE": [-1.38, 0.8, 5.0, 6.5, 7.5], "bonds_at_the_saddle": "W–F 2.00 Å, F–B 1.96 Å", "log10_prefactor": 13.5}, {"step": "WOF4* → WOF4(g)", "rev-vdW-DF2": [2.87, 2.87, -12.5, -7.3, -3.7], "r²SCAN+rVV10": [3.4, 3.4, -18.1, -12.0, -7.7], "optB88-vdW": [2.9, 2.9, -12.8, -7.6, -3.9], "RPBE": [1.44, 1.44, 2.7, 5.2, 7.0], "log10_prefactor": 17.9}], "BH3*": [{"step": "BH3* → BH2* + H*", "values": "as above"}, {"step": "BH3* + F* → BH2* + HF*", "rev-vdW-DF2": [1.39, 1.68, -4.4, -1.4, 0.8], "r²SCAN+rVV10": [1.42, 1.79, -5.6, -2.3, -0.1], "optB88-vdW": [1.46, 1.75, -5.1, -2.0, 0.3], "RPBE": [1.19, 1.61, -3.7, -0.8, 1.3], "bonds_at_the_saddle": "B–H 1.78 Å, H–F 1.08 Å", "log10_prefactor": 13.4}, {"step": "BH3* → BH3(g)", "rev-vdW-DF2": [3.16, 3.16, -16.4, -10.6, -6.5], "r²SCAN+rVV10": [3.47, 3.47, -19.7, -13.3, -8.8], "optB88-vdW": [2.96, 2.96, -14.2, -8.8, -5.0], "RPBE": [2.64, 2.64, -10.9, -6.1, -2.7], "log10_prefactor": 17.2}]}, "the_precursor_alone": {"about": "One dose and purge of the precursor on the clean face at 400 °C, in rev-vdW-DF2's simulation.", "gases_given_off_less_taken_up_per_nm2": {"WOF4(g)": -49, "WF6(g)": 26, "WO2F2(g)": 18, "WF5(g)": 0.071}, "left_on_each_nm2": {"O*": 13, "F*": 0.09}, "doubt": "For its gases to leave at 400 °C, the model's crowding has to weaken their binding: WO2F2's by at least 1.2 eV. On a real face they may stay, or react in another way.", "one_of_its_routes": "WOF4(g) → 1/2 WF6(g) + 1/2 WO2F2(g)", "steps": [{"step": "WOF4(g) → WOF4*", "values": "as above"}, {"step": "WOF4* → WF4* + O*", "times": "1/2", "values": "as above"}, {"step": "WOF4* → WOF3* + F*", "times": "1/2", "values": "as above"}, {"step": "WOF3* → WOF2* + F*", "times": "1/2", "values": "as above"}, {"step": "WF4* + F* → WF5*", "times": "1/2", "rev-vdW-DF2": [0.54, 0.82, 2.9, 4.5, 5.5], "r²SCAN+rVV10": [0.55, 0.82, 2.9, 4.5, 5.5], "optB88-vdW": [0.55, 0.83, 2.9, 4.4, 5.5], "RPBE": [0.55, 0.9, 2.1, 3.8, 5.0], "bonds_at_the_saddle": "W–F 2.09 Å", "log10_prefactor": 11.7}, {"step": "WF5* + F* → WF6*", "times": "1/2", "rev-vdW-DF2": [1.99, 1.99, -7.1, -3.3, -0.6], "r²SCAN+rVV10": [2.14, 2.14, -8.7, -4.6, -1.7], "optB88-vdW": [1.86, 1.86, -5.7, -2.1, 0.4], "RPBE": [1.49, 1.49, -2.4, 0.1, 1.9], "bonds_at_the_saddle": "W–F 2.18 Å", "log10_prefactor": 14.2}, {"step": "WF6* → WF6(g)", "times": "1/2", "rev-vdW-DF2": [1.14, 1.14, 3.7, 5.6, 7.0], "r²SCAN+rVV10": [1.62, 1.62, -1.5, 1.4, 3.4], "optB88-vdW": [1.32, 1.32, 1.8, 4.1, 5.7], "RPBE": [0.17, 0.17, 13.0, 13.1, 13.1], "log10_prefactor": 15.7}, {"step": "WOF2* + O* → WO2F2*", "times": "1/2", "values": "as above"}, {"step": "WO2F2* → WO2F2(g)", "times": "1/2", "values": "as above"}]}, "by_thermodynamics": {"about": "Each reactant's most favourable overall reaction by itself or with the film, whatever its rate, among the calculated solids and this network's gases, by rev-vdW-DF2's free energy at 300 °C.", "WOF4": "none", "B2H6": {"reaction": "4 W(s) + B2H6(g) → 2 W2B(s) + 3 H2(g)", "electronic energy, and free energy at 200, 300 and 400 °C with each gas at 1 bar, in eV": {"rev-vdW-DF2": [-1.68, -3.09, -3.31, -3.54], "r²SCAN+rVV10": [-1.57, -2.99, -3.21, -3.43], "optB88-vdW": [-1.29, -2.7, -2.92, -3.15], "RPBE": [-1.29, -2.71, -2.93, -3.15]}, "agreement": "The functionals agree on the sign at 300 °C, where they differ by up to 0.39 eV, or 13% of its mean size."}}, "decomposition_in_the_gas": {"method": "Single points in Gaussian bases in our DFT code, on PBE0-D3(BJ) structures, for the single steps that a search with the learned potential OrbMol-v2 found likeliest. Saddles have transition-state theory's rates, and bonds that break without one a ceiling, from rejoining at every collision. The rates are for 10 Pa of the vapour in 100 Pa of N2, and are forward ones alone, so less is lost where the products rejoin. Surfaces, chains and routes of several steps aren't counted, and can be far faster. Against 5 measured rates of silanes' and aluminium alkyls' eliminations at high pressure, the rates were off by a mean factor of 18.1 in ωB97M-V, 19.8 in PBE0-D3(BJ) and 86.0 in r²SCAN-D4. As free-energy barriers, in ωB97M-V, 8 differences between them of over 0.2 eV (0.68 on average) were 29% off, and 100% had the right sign. So ωB97M-V missed our pass mark (tenfold, with differences under 50% off and 85% right in sign). No transition metal's rate was checked, nor the slowing at low pressure. These rates aren't in the simulation.", "WOF4": {"fastest_at_400_°C": "WOF4 → WOF3 + F", "log10 of a ceiling on the calculated channels' forward rate per second at 200, 300 and 400 °C": {"ωB97M-V": [-39.7, -29.6, -22.5], "PBE0-D3(BJ)": [-39.5, -29.4, -22.4], "r²SCAN-D4": [-42.5, -31.9, -24.5], "ωB97M(2)": [-40.7, -30.4, -23.2], "CCSD(T)": [-40.8, -30.5, -23.3]}}, "B2H6": {"fastest_at_400_°C": "BH3 → BH + H2", "doubts": ["These are the rates of the route through single BH3 alone, and neither the vapour's rate nor a ceiling on it: at 300 °C it's mostly oligomers, which may decompose far faster by themselves.", "The splitting of B2H6 isn't counted as decomposition. In ωB97M-V, under 0.1% of the formula units in 10 Pa are single BH3 at 100 °C, and 12.3% at 400 °C. The total lacks their reactions with each other, and the oligomers' own channels."], "log10 of the calculated channels' forward rate per second at 200, 300 and 400 °C": {"ωB97M-V": [-31.9, -23.5, -17.6], "PBE0-D3(BJ)": [-34.6, -25.7, -19.4], "r²SCAN-D4": [-33.9, -25.1, -19.0], "ωB97M(2)": [-32.9, -24.3, -18.2], "CCSD(T)": [-30.6, -22.4, -16.6]}}}}, "simulated_growth": {"about": "Simulated every 25 °C. Growth is the metal's atoms a nm² in the last cycle, and counts from 0.15. It's unlimited, as in chemical vapour deposition, if it's over 30 or if a dose of the precursor by itself still deposits over a quarter as much after 200 to 1,900 s of it, on the shared steps, which lack any traps or routes that this cycle's add. That deposit may then still be changing, by tenfold or more. What one reactant deposits otherwise is named at about that share, and etching is a net loss of the metal. Such rates assume an endless supply of gas. Self-limited growth needn't be saturated, since the cycle may clear the residues that stop a reactant by itself. A window is where growth is self-limited, the metal's share of the deposit is within 9 at.% of the film's, the precursor doesn't go on depositing with its residues, and no foreign solid is named. One is named only if it's favoured at the end of every dose (in unlimited growth, of the precursor's), among the elements and the incomplete set of compounds, nearly all binary, that were calculated. The face also has to hold over one atom a nm² of each of its foreign elements, even if only in whole ligands, so a solid may be favoured within a window too. Of several, the one that gains most for each of its atoms is named, though another may be more stable. All four functionals put every checked deposition from a halide, a carbonyl or RuO4 too far uphill, by about half of its enthalpy's mean size, so a lack of growth, or etching, may be false even where they agree.", "doubt": "WO2F2 leaves as fast as its vapour pressure in the model allows at 200 to 250 °C in r²SCAN+rVV10; 175 to 200 °C in optB88-vdW. That rate is an upper bound, and the pressure can be several powers of ten off, so any etching, onset or end of growth there is unsure. Near or below the simulated amounts of O*, DFT's layers rebuild the face or react, so their saturation is unsure, and a real face may go on reacting. Whether rev-vdW-DF2 has a window rests on which adsorbates are assumed to crowd each other.", "rev-vdW-DF2": {"outcomes": {"50 to 150 °C": "no growth of W, with solid B6O favoured", "175 °C": "self-limited growth, with solid WB2 favoured", "200 °C": "self-limited growth, with solid B2O3 favoured", "225 to 250 °C": "self-limited growth, with solid WB favoured", "275 °C": "self-limited growth, with solid W2B favoured", "300 to 650 °C": "self-limited growth"}, "°C": [100, 150, 200, 250, 300, 350, 400], "W in a cycle": [0, 0.097, 0.79, 6.3, 12, 12, 12], "W from the precursor alone": [0, 0.013, 0.026, 0, 0, 0, 0], "at_150_°C_where_the_cycles_give_no_growth": {"left_on_each_nm2": {"B*": 24, "O*": 4.1, "H*": 3.8, "WOF*": 1.8}}}, "r²SCAN+rVV10": {"outcomes": {"50 to 200 °C": "no growth of W, with solid B6O favoured", "225 to 250 °C": "self-limited growth, with solid B2O3 favoured", "275 °C": "self-limited growth, with solid WB favoured", "300 °C": "self-limited growth, with solid B2O3 favoured", "325 to 650 °C": "self-limited growth"}, "°C": [100, 150, 200, 250, 300, 350, 400], "W in a cycle": [0, 0.0056, 0.022, 1.6, 9.8, 12, 12], "W from the precursor alone": [0, 0, 0.024, 0.0093, 0, 0, 0], "at_200_°C_where_the_cycles_give_no_growth": {"left_on_each_nm2": {"B*": 24, "O*": 14, "H*": 5.3}, "most_limiting_step": "B* + F* → BF*, in the dose and purge of WOF4. Its barrier on the bare face is 1.10 eV. Made ten times faster both ways, it raises the growth a few cycles later from 0.022 to 0.048, the most of 15 tried that pile up no residue. Over the last 20 of 200 more cycles the mean growth is 0.067 with that haste, and 0.022 without."}}, "optB88-vdW": {"outcomes": {"50 to 150 °C": "no growth of W, with solid B6O favoured", "175 °C": "self-limited growth, with solid B6O favoured", "200 to 250 °C": "self-limited growth, with solid B2O3 favoured", "275 to 650 °C": "self-limited growth"}, "°C": [100, 150, 200, 250, 300, 350, 400], "W in a cycle": [0, 0.031, 1.4, 8.3, 12, 12, 12], "W from the precursor alone": [0, 0.0091, 0.025, 0, 0, 0, 0], "at_150_°C_where_the_cycles_give_no_growth": {"left_on_each_nm2": {"B*": 24, "O*": 5.3, "WOF*": 2.4, "H*": 0.65}, "most_limiting_step": "The face is still slowly filling with O, of which the doses remove less than they bring."}}, "RPBE": {"outcomes": {"50 to 150 °C": "no growth of W, with solid WB2 favoured", "175 to 225 °C": "self-limited growth, with solid WB favoured", "250 °C": "self-limited growth, with solid W2B favoured", "275 to 575 °C": "self-limited growth", "600 to 650 °C": "etching"}, "°C": [100, 150, 200, 250, 300, 350, 400], "W in a cycle": [0, 0.11, 2.1, 9.7, 12, 12, 12], "W from the precursor alone": [0, 0.025, 0.019, 0, 0, -0.017, -0.23], "at_150_°C_where_the_cycles_give_no_growth": {"left_on_each_nm2": {"B*": 24, "O*": 4.8, "WOF*": 2.1, "H*": 0.23}, "most_limiting_step": "WO2F2* → WO2F2(g), in the dose and purge of WOF4. Its barrier on the bare face is 2.24 eV. Made ten times faster both ways, it raises the growth a few cycles later from 0.11 to 0.28, the most of 15 tried that pile up no residue. Over the last 20 of 200 more cycles the mean growth is 0.29 with that haste, and 0.11 without."}}, "rev-vdW-DF2, if every adsorbate crowds every other": {"50 to 425 °C": "no growth of W, with solid B2O3 favoured", "450 to 525 °C": "no growth of W, with solid WB4 favoured", "550 to 650 °C": "no growth of W, with solid WB2 favoured"}, "rev-vdW-DF2, if a metal atom can join or leave the film with one halogen, as at a kink": {"50 to 150 °C": "no growth of W, with solid B6O favoured", "175 to 200 °C": "self-limited growth, with solid B2O3 favoured", "225 to 275 °C": "no growth of W, with solid B6O favoured", "300 to 650 °C": "self-limited growth"}}, "one_simulated_cycle": {"about": "Cycle 4 of rev-vdW-DF2's simulation at 350 °C, on each nm². Only the largest amounts are given.", "doses": [{"dose": "WOF4", "gases_given_off_less_taken_up": {"WOF4(g)": -50, "WO2F2(g)": 25, "BF3(g)": 25, "WF6(g)": 13, "WF5(g)": 0.015}, "left_after_its_purge": {"O*": 13}}, {"dose": "B2H6", "gases_given_off_less_taken_up": {"H2(g)": 37, "B2H6(g)": -12, "BH3(g)": -1.1, "BH2F(g)": 0.034}, "left_after_its_purge": {"B*": 25, "O*": 13}}]}, "simulated_window_up_to_400_°C": {"rev-vdW-DF2": "300 to 400 °C", "r²SCAN+rVV10": "325 to 400 °C", "optB88-vdW": "275 to 400 °C", "RPBE": "275 to 400 °C", "agreement": "All have one, and share 325 to 400 °C.", "rev-vdW-DF2, if every adsorbate crowds every other": "none", "rev-vdW-DF2, if a metal atom can join or leave the film with one halogen, as at a kink": "300 to 400 °C", "solids_within_a_cycle": "At 350 °C rev-vdW-DF2 favours solid B after B2H6, by 2.73 eV an atom. The model keeps such atoms on top, for another dose to remove, so a real film may be less pure, or that solid.", "self-limited growth, without the window's other conditions": {"rev-vdW-DF2": "175 to 400 °C", "r²SCAN+rVV10": "225 to 400 °C", "optB88-vdW": "175 to 400 °C", "RPBE": "175 to 400 °C"}}}